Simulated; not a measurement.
{"formula": "KNaF2", "space_group": "R-3m", "property": "Bader charges", "method": {"name": "r²SCAN, with Bader's analysis of the density", "program": "our DFT code", "known_error": "In our tests on over 100 crystals, our DFT code's and VASP's mean charges of an element differed by 0.01 e in the median, and by about 0.3 e at most, in perchlorates, where our DFT code's match a calculation with all the electrons."}, "notes": ["A Bader charge is not an oxidation state: in a salt it's usually smaller, and in an alloy it also counts how the atoms share the space.", "Our own script averages the atoms' charges, and gives any maximum of the density on a bond between two like atoms of a non-metal or metalloid to those atoms.", "The remaining notes are on the crystal's structure and ground state.", "The gap of a halide in r²SCAN is typically 25 to 35% too narrow, by our tests."], "structure": {"cell": {"a": 3.478, "c": 17.458}, "sites": [["K", "3a", 0, 0, 0], ["Na", "3b", 0, 0, 0.5], ["F", "6c", 0, 0, 0.2389]], "relaxed_in": "r²SCAN", "starting_structure": "a calculated one from the Alexandria database"}, "values": {"mean_charges_e": {"K": 0.86, "Na": 0.9, "F": -0.88}, "mean_basin_volumes_Å3": {"K": 18.1, "Na": 8.4, "F": 17.2}}, "ground_state": {"method": "r²SCAN", "program": "our DFT code", "energy_above_hull_meV_per_atom": 38, "magnetic_order": "none"}, "run_times": {"this_property": ["Our DFT code, r²SCAN single point with Bader charges (4 atoms, 784 k-points): 2 s on 4 vCPUs (AMD EPYC)."]}}